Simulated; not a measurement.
{"formula": "Hf3P", "space_group": "P4_2/n", "property": "Bader charges", "method": {"name": "r²SCAN, with Bader's analysis of the density", "program": "our DFT code", "known_error": "In our tests on over 100 crystals, our DFT code's and VASP's mean charges of an element differed by 0.01 e in the median, and by about 0.3 e at most, in perchlorates, where our DFT code's match a calculation with all the electrons."}, "notes": ["Sites are numbered by element in the order of the structure's list, and are given only where an element's atoms differ by 0.05 e or more.", "A Bader charge is not an oxidation state: in a salt it's usually smaller, and in an alloy it also counts how the atoms share the space.", "Our own script averages the atoms' charges, and gives any maximum of the density on a bond between two like atoms of a non-metal or metalloid to those atoms.", "Electrons between the atoms, as in an electride, count as an atom's unless the density has a maximum there.", "The values leave out spin–orbit coupling."], "caution": "The crystal's structure or ground state is in some doubt; see the notes after the results.", "structure": {"origin_choice": 2, "cell": {"a": 10.676, "c": 5.296}, "sites": [["Hf", "8g", 0.0343, 0.5689, 0.2387], ["Hf", "8g", 0.112, 0.2225, 0.0293], ["Hf", "8g", 0.1427, 0.6655, 0.7182], ["P", "8g", 0.0446, 0.2094, 0.5363]], "relaxed_in": "r²SCAN", "starting_structure": "a calculated one from the Materials Project"}, "values": {"mean_charges_e": {"Hf": 0.7, "P": -2.1}, "charges_of_unlike_sites_e": {"Hf1": 0.53, "Hf2": 0.92, "Hf3": 0.66}, "mean_basin_volumes_Å3": {"Hf": 17.9, "P": 21.7}}, "ground_state": {"method": "r²SCAN", "program": "our DFT code", "energy_above_hull_meV_per_atom": 0, "magnetic_order": "none"}, "notes_on_the_results": {"notes": ["The remaining notes are on the crystal's structure and ground state.", "Only estimates put some other structures of this formula higher, so one may still be lower. They rest partly on a stored DFT result in VASP's r²SCAN, shifted by a fit to the scale of our DFT code's r²SCAN, and partly on a structure that a learned potential relaxed, and DFT didn't."]}, "run_times": {"this_property": ["Our DFT code, r²SCAN single point with Bader charges (32 atoms, 160 k-points): 79 s on 16 vCPUs (AMD EPYC)."]}}